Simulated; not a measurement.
{"formula": "Cu3In2GaSe6", "space_group": "C2", "property": "point defect", "of": {"defect": "Ga vacancy"}, "method": {"name": "r²SCAN supercell at one k-point, searched from several starting structures in PBEsol, corrected for its size, and set against HSE06's band edges", "program": "VASP 6.6.1, with our DFT code for the band edges and the permittivity, and pydefect 0.10.1 for the correction"}, "notes": ["Charges from +1 to −3 were calculated, in a supercell of 72 atoms whose images lie 11.5 Å apart. There, at one mean-value k-point, away from Γ, VASP relaxed 34 defect structures with PBEsol, and then, with r²SCAN, the best at each charge that the defect held. A relaxation stops, often at its first step in the second functional, once it is predicted to gain under 4 meV more in the first or 8 meV in the second, and that gain is counted. One that runs out of steps may have up to 50 meV left. The size correction (after Kumagai and Oba) uses a static permittivity of 11.7 to 12.3 by axis, from our DFT code's perturbation theory with r²SCAN. That functional gives this crystal a direct gap of only 0.20 eV, so the permittivity is a rough one, from a coarse k-mesh that avoids the points of high symmetry.", "The remaining notes are on the crystal's structure and ground state.", "r²SCAN puts Cu's and Ag's filled d levels too high, so such a compound's gap is typically 0.6 to 1.1 eV too narrow, and can close."], "caution": "Some of these results are doubtful; see the notes after them.", "values": {"host_band_gap_eV": 0.95, "stable_charges": null, "transition_levels": [{"charges": "0/-1", "above_valence_band_eV": null, "below_conduction_band_eV": null}, {"charges": "-1/-2", "above_valence_band_eV": 0.34, "below_conduction_band_eV": 0.61}, {"charges": "-2/-3", "above_valence_band_eV": null, "below_conduction_band_eV": null}], "formation_energy_with_fermi_level_at_valence_band_top_eV": {"0": null, "-1": null, "-2": null, "-3": null}, "formation_energy_with_fermi_level_in_mid_gap_eV": null, "growth_for_these_energies": {"favours_the_defect": "most", "chemical_potentials_from_elements_at_0_K_eV": {"Ga": -1.82}, "in_equilibrium_with": ["elemental Se", "solid CuGaSe₂ from the Materials Project", "solid Cu₂GaSe₃ from OQMD"]}, "opposite_growth": {"chemical_potentials_from_elements_at_0_K_eV": {"Ga": -0.55}, "in_equilibrium_with": ["elemental Cu", "solid CuGaSe₂ from the Materials Project", "solid CuInSe₂ from the Materials Project", "solid InSe from the Materials Project"], "adds_to_formation_energy_eV": 1.27}, "unpaired_electrons": {"-1": null, "-2": null, "-3": null}}, "structure": {"cell": {"a": 8.107, "b": 11.491, "c": 12.828, "beta": 108.41}, "sites": [["Cu", "2a", 0, 0, 0], ["Cu", "2b", 0, 0.2508, 0.5], ["Cu", "4c", 0.1661, 0.502, 0.3288], ["Cu", "4c", 0.1717, 0.7517, 0.8412], ["In", "2a", 0, 0.501, 0], ["In", "2b", 0, 0.7516, 0.5], ["In", "4c", 0.1656, 1.0014, 0.3295], ["Ga", "4c", 0.1659, 0.2509, 0.8318], ["Se", "4c", 0.0745, 0.6287, 0.6802], ["Se", "4c", 0.0765, 0.8686, 0.1552], ["Se", "4c", 0.089, 0.3692, 0.1752], ["Se", "4c", 0.0968, 0.1321, 0.6652], ["Se", "4c", 0.2306, 0.3798, 0.4897], ["Se", "4c", 0.2326, 0.1303, -0.0034]], "relaxed_in": "r²SCAN", "starting_structure": "a calculated one from the Materials Project"}, "ground_state": {"method": "r²SCAN", "program": "our DFT code", "energy_above_hull_meV_per_atom": 4, "magnetic_order": "none"}, "notes_on_the_results": {"notes": ["Aligned by the mean electrostatic potential, HSE06's valence-band top lies 0.58 eV below r²SCAN's, and its conduction-band bottom 0.17 eV above r²SCAN's, whose gap is 0.20 eV with the supercell's settings. Unless it is said below, a deep level stays put while those edges move, so its depth changes by that edge's shift.", "The level (0/−1) isn't given: a further hole may well be held like the one before it, but this method can't show how deeply. At a charge of −1 and −2 the hole has a wide orbital made of the band's own states, so that hole's energy is counted from the valence-band top, and moves with it from r²SCAN to HSE06.", "At a charge of −3, its 4 nearest Se (at first 2.45 Å away) move about 0.1 Å inwards. At a charge of −2, with one unpaired electron, its 4 nearest Se (at first 2.45 Å away) move about 0.1 Å inwards. At a charge of −1, with two unpaired electrons, its 4 nearest Se (at first 2.45 Å away) move about 0.1 Å inwards. At a charge of +1, one Se atom nearby moves 2.2 Å, into the empty site, and then has 3 Se at 2.50 to 3.02 Å.", "These energies put the crystal 4 meV per atom above its competing phases of other formulas, which is within the functional's error, so it is taken as level with them, which narrows the chemical potentials' range or fixes them.", "At a charge of −1 or above, the vacancy's holes can bond the anions around it in many ways. So further starting structures brought those anions together, or moved one towards the empty site. The most promising new structures, if any, were also relaxed in r²SCAN, and count where it finds them clearly lower. A still lower one isn't ruled out. The spin isn't settled, since with no unpaired electrons the charge of −1 lies only about 0.02 eV higher than with two.", "This method gives each carrier all of its band edge's move from r²SCAN to HSE06, or none of it, though a carrier may really take a part. Carriers that several atoms near the defect share are given none, which may leave the calculated state too low at a charge of +1. So the energy at a charge of +1 turns on that, and isn't settled. That leaves the list of stable charges and the level (+1/−1) unsettled.", "Whether a charge more positive than 0 is stable isn't known, since that turns on an energy that this method can't give.", "These numbers aren't settled, and are only for information. The charges that came out stable are +1, −1, −2 and −3.", "The size correction reaches 1.5 eV, so the energy at a charge of −3 is less sure. Each charge's spin was chosen at a k-point that splits degenerate levels, and in PBEsol unless another came close there, so a higher one may be the true one. At a charge of +1 it has in effect become Se on Ga's site beside a vacancy of Se. No barrier to that change was calculated, so a plain vacancy may persist, with other levels. Only the nearest neighbours are listed, so longer bonds may be left out.", "Separate calculations, on this crystal or similar ones, suggest that, at a charge of 0, −1, −2 or −3, the vacancy may have a lower structure than this search found, in which an atom of another element has left its own site for the empty one. So the values that this is estimated to change most aren't given, and others may be off by some tenths of an eV. The other values and notes are for the structures that were found, which may persist behind a barrier that wasn't calculated."], "on_the_method": {"known_error": "This sort of defect wasn't checked systematically, but donors' levels deeper than 0.1 eV were 0.4 eV from measured ones on average, and anion vacancies' 0.6 eV; formation energies were 0.5 eV off for Schottky and Frenkel pairs, nearly all in halides, and a like calculation of neutral oxygen vacancies was 0.8 eV off."}}, "run_times": {"this_property": ["Our DFT code, r²SCAN single point (24 atoms, 18 k-points): 31 s on 4 vCPUs (AMD EPYC).", "Our DFT code, HSE06 single point, 2 runs (24 atoms, 30 k-points): 5.0 to 5.2 min each on 32 vCPUs (AMD EPYC).", "Our DFT code, HSE06 single point with band energies (24 atoms, 30 k-points, bands at 5 k-points): 8.4 min on 32 vCPUs (AMD EPYC).", "Our DFT code, r²SCAN single point with band energies (24 atoms, 45 k-points, bands at 4 k-points): 22 s on 16 vCPUs (AMD EPYC).", "Our DFT code, r²SCAN DFPT permittivity and Born charges with their ground state (24 atoms, 18 k-points): 20 min on 16 vCPUs (AMD EPYC).", "Our DFT code, r²SCAN DFPT Γ-point phonons with their ground state (24 atoms, 18 k-points): 3.8 min on 16 vCPUs (AMD EPYC).", "pydefect, finite-size charge corrections, 39 runs: 2 to 4 s each on 4 vCPUs, summing to 1.9 min.", "Its runs, timed or not, include those on the perfect crystal, and any on an element, but not those behind its hull of competing phases."]}}